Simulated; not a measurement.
{"formula": "CsTl2MoCl8", "space_group": "P2/m", "property": "effective masses", "method": {"name": "r²SCAN+U+rVV10 without spin–orbit coupling or phonons, as the bare bands' conductivity masses, averaged over each edge's carriers at 300 K", "program": "The DFT code and BoltzTraP2 26.3.1", "known_error": "We have no test on magnets, whose masses depend strongly on the functional and the U."}, "notes": ["A carrier's mass is the harmonic mean over directions.", "The distance to the next band is the least at one k-point, among the states within 0.1 eV of the edge.", "Spin–orbit coupling on its heavy atoms can change the masses markedly.", "The moments are held in their order, which a real crystal may have lost at 300 K. Another order, even of nearly the same energy, can halve or double a heavy mass.", "Values are capped at 50 mₑ. A heavier mass is only rough, and the interpolation's noise can make it far too light.", "These masses can depend strongly on the U, and with the same U two codes differed by a quarter in one of our tests. Real carriers in such a crystal may hop as small polarons, which are left out.", "The remaining notes are on the crystal's structure and ground state.", "r²SCAN+U+rVV10 can choose the wrong magnetic order, or give one to a crystal that really has none."], "caution": "Some of these results are doubtful; see the notes after them.", "structure": {"cell": {"a": 5.915, "b": 9.195, "c": 7.058, "beta": 116.31}, "sites": [["Cs", "1a", 0, 0, 0], ["Tl", "2l", 0.5, 0.2489, 0.5], ["Mo", "1b", 0, 0.5, 0], ["Cl", "2m", 0.3642, 0, 0.6673], ["Cl", "2n", 0.4525, 0.5, 0.2156], ["Cl", "4o", 0.0253, 0.3138, 0.7636]], "relaxed_in": "r²SCAN+U+rVV10 (U = 2.7 eV on Mo)", "starting_structure": "a calculated one from the Alexandria database"}, "values": {"electron_mass_mₑ": 1.8, "electron_masses_by_direction_mₑ": {"along [101]": 0.85, "along b": 1.9, "at 11° from [10−1]": "over 50"}, "electron_density_of_states_mass_mₑ": 3.2, "effective_density_of_conduction_states_at_300_K_per_cm3": 1.5e+20, "distance_to_the_next_conduction_band_of_its_spin_eV": 0.25, "hole_mass_mₑ": 1.6, "hole_masses_by_direction_mₑ": {"along [101]": 0.84, "along b": 1.5, "at 11° from [10−1]": 37}, "hole_density_of_states_mass_mₑ": 2.9, "effective_density_of_valence_states_at_300_K_per_cm3": 1.2e+20, "distance_to_the_next_valence_band_of_its_spin_eV": 0.3}, "ground_state": {"method": "r²SCAN+U+rVV10", "program": "dft", "energy_above_hull_meV_per_atom": 114, "magnetic_order": "antiferromagnetic"}, "notes_on_the_results": {"notes": ["Electrons: 0.85 mₑ along [101], 1.91 along b and 87 at 11° from [10−1], with a harmonic mean of 1.76. Their density-of-states mass, with all bands and valleys, is 3.25 mₑ. At the edge's own wavevector, the next band of its spin lies 0.47 eV higher. Among the states within 0.1 eV of the edge, that vertical distance falls to about 0.25 eV.", "HSE06 puts a band edge in another valley, so the masses may differ from these.", "The gap of these bands, 0.26 eV, is well under HSE06's, 0.48, so their edges may be other states than the real ones, or have other shapes.", "The magnetic cell is twice as large as the crystal's primitive cell. That folds the bands, so the next band can be the same one, brought from another wavevector.", "The remaining notes are on the crystal's structure and ground state.", "The gap in r²SCAN+U+rVV10 may be too narrow, but a U on Mo or W can also open a gap in a crystal that is really a metal."]}, "run_times": {"this_property": ["r²SCAN+U+rVV10 single point with band energies, 5 runs (24 atoms, 60 k-points, spin-polarised): from 54 s (bands at 32 k-points) to 3.7 min (bands at 320 k-points) on 16 vCPUs, summing to 9.9 min.", "BoltzTraP2, band interpolation and Boltzmann transport (24 atoms, 10 bands, 477 irreducible k-points): 4 s on 4 vCPUs (AMD EPYC).", "Together these used 2.6 vCPU-hours."]}}